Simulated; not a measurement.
{"subject": "GaAs with Ge on 6.25% of the Ga sites (1.4×10²¹ cm⁻³)", "series": ["Dopants on 6.25% of the Ga sites of GaAs (1.4×10²¹ cm⁻³)", "Ge on Ga in GaAs"], "host": {"name": "GaAs", "space_group": "F-43m", "conventional_vectors_ang": {"a": [5.668, 0.0, 0.0], "b": [0.0, 5.668, 0.0], "c": [0.0, 0.0, 5.668]}, "about": "Its lattice was relaxed beforehand in our DFT code, with r²SCAN.", "conduction_edge_at": "Γ", "valence_edge_at": "Γ"}, "cell": {"about": "One neutral dopant in a periodic cell with the undoped lattice, so the dopants form an ordered array, all of them substitutional, with no pairs, clusters or compensating defects. It doesn't show whether so much can be dissolved, or how much of it would be active in a real sample. In particular, one neutral dopant can't form a negative DX centre by taking another's electron.", "formula": "Ga15As16Ge", "nearest_dopants_apart_ang": 9.8, "vectors_ang": [[-5.668, 5.668, 5.668], [5.668, -5.668, 5.668], [5.668, 5.668, -5.668]]}, "structure": {"method": "r²SCAN in VASP 6.6.1 (our patched build), on a k-mesh of 3×3×3, through Γ, with our own optimiser. PBEsol first relaxed 6 starts with no symmetry in a cell of 64 atoms: the dopant on its site, with its neighbours moved out or in, with a bond broken in either of two ways, and shaken. r²SCAN then relaxed the lowest few there, each with the symmetry that it nearly had, and the best once more with no symmetry and a bond stretched. The lowest, and up to three others that might be lower at this concentration, were then relaxed in this cell. A form with less symmetry is taken only if it's lower by about 0.03 eV. In r²SCAN, a dopant whose valence differs from the replaced atom's began with a moment, and unless one is given lost it, or was lower without it. A hybrid's own relaxation, which wasn't run, might trap a carrier that this leaves free.", "site": "Ga site, beside 4 As", "point_group": "-43m", "keeps_the_site's_symmetry": true, "dopant's_move_ang": 0.0, "bonds_ang": ["As 2.498", "As 2.498", "As 2.498", "As 2.498"], "the_replaced_atom's_bonds_ang": ["As 2.454", "As 2.454", "As 2.454", "As 2.454"], "atoms_near_the_dopant_ang": ["Ge 0.000 0.000 0.000", "As 1.442 -1.442 -1.442", "As -1.442 1.442 -1.442", "As -1.442 -1.442 1.443", "As 1.442 1.443 1.443", "Ga 0.015 -2.841 2.841", "Ga 0.015 2.841 -2.841", "Ga -2.841 0.015 2.841", "Ga 2.841 2.841 -0.015", "Ga 2.841 -0.015 2.841", "Ga -2.841 2.841 0.015", "Ga -0.015 2.841 2.841", "Ga -0.015 -2.841 -2.841", "Ga 2.841 0.015 -2.841", "Ga 2.841 -2.841 0.015", "Ga -2.841 -0.015 -2.841", "Ga -2.841 -2.841 -0.015"]}, "lattice_strain": {"method": "r²SCAN in VASP 6.6.1 (our patched build): the doped cell's stress, less the undoped cell's and corrected for the plane waves' cutoff and the forces left on its atoms, over the host's stiffness. This is the strain that would free the cell, to first order, averaged over the dopant's orientations. It includes the free carriers' own effect. The bands below are at the undoped lattice, and the gap's further change is the undoped host's under this strain, in r²SCAN.", "known_error": "Against measured lattices, for 17 dopants in Si, Ge, diamond, GaAs, GaSb and two oxides, the median error in the strain over the dopants' density was 0.25 Å³, or 9%, with every sign right, which passed our check. In those oxides, Nb's in SrTiO₃ was 1% too large, and Sn's in In₂O₃ 37% too small. It has no layered host. ", "mean_linear_strain_percent": 0.37, "linear_strain_over_the_dopants'_density_ang3": 2.7, "gap's_further_change_eV": -0.089}, "bands": {"method": "Each method is a self-consistent run in VASP 6.6.1 (our patched build) on the structure above, with a Gaussian smearing of 0.08 eV and no spin–orbit coupling. Our own script unfolds its orbitals by projecting them on the host's Bloch states. A doped cell's band edge is where most of the weight of the host's edge state has gone, so the dopant's own states may lie in the gap beyond it. Where the dopant splits degenerate states, an edge or valley is the mean of those that fold onto one k-point of the cell. Changes are from the same cell with no dopant, and an edge's own shift is against the mean potential at the cores of the host's atoms beyond the dopant's neighbours. A share on an atom is that of the weight within all the atoms' spheres. Carriers count as free where over half of their orbital (or 35%, if that gives a whole number of them) lies on the host's few states nearest the edge, or nearly all on its nearest dozen, and the edge itself holds some. Two filled orbitals that share one such state evenly count as one. The plane waves reach 430 eV, with the PAW files As_GW, Ga_d_GW and Ge_d_GW. The undoped host's Fermi surface for that many carriers comes from fine k-meshes of its primitive cell, in the same method, at 0 K, and gives the rigid bands' values. The unfolded band's shift and slope at 4 pairs of k-points then give the values with the dopant, and those with the same carriers in a uniform background in its place. Those points lie away from the array's Bragg planes, on HSE06's surface for the nearest of 0.5, 1, 2 or 3 carriers in the cell. An ordered array also slows an orbital just by mixing in the host's states that it folds nearby, as a random alloy wouldn't. So the slope is divided by that which the same mixture of up to 14 of the nearest would have in the rigid bands. The Fermi level and the edges keep the array's repulsion between those states, except among nearly level ones, whose mean is taken. The optical mass is ne²/ε₀ωp², with ωp unscreened, so a measured plasma edge lies lower by about √ε∞. It has no enhancement by phonons. None of these functionals has the carriers' dynamical screening, which narrows a real doped crystal's gap, and only the hybrid has part of their exchange. The absorption edge is the lowest vertical transition that the carriers don't block, whether or not it's allowed, with no excitons or band tails. The band that holds no carriers is taken to shift as its edge does. The array folds host states near the conduction edge onto each other, and the dopant's self-consistent potential mixes them. The scattering potential is the root-mean-square matrix element between those that first become nearly level, about 0.41 eV from the edge and 1.11 Å⁻¹ apart, times the cell's volume. Where a second band is nearly level at the same wavevector, the mean includes the element with it too, which may be zero by symmetry. In the Born approximation the rate of scattering between them goes as its square. It isn't a mobility, and says nothing of scattering between other states. It's left out where the dopant mixes them strongly with further levels.", "known_error": "The masses missed our check against measured plasma energies: for 10 pairs of host and dopant, HSE06's median error was 32%, and the meta-GGAs' 19 to 34%. In HSE06, Mo in In₂O₃ got no mass, and counts as a miss. P in Ge was within 1%, Sn in In₂O₃ about 10% too light, C in GaAs 45% too heavy, and Nb in SrTiO₃ 65% too light. Two labs' masses for Al in ZnO themselves differ by a factor of 1.8. The rise of the absorption edge, or of the Fermi level over the valence edge, missed our check: for 10 donors in oxides and GaN, HSE06's was always above the measured one, by a median of 0.24 eV, or 82%, and the meta-GGAs' by 0.23 to 0.29 eV. It had the right order in 39 of the 41 pairs of one lab's samples that differ by over 0.05 eV. The gap's narrowing by carriers missed our check: for Si in β-Ga₂O₃ and Zn in GaAs, HSE06 gave only about 12% of that inferred from measurements, and the meta-GGAs about 5%. In our tests on F in ZnO and Al in Si, a cutoff of 620 eV with finer grids moved the meta-GGAs' change of gap, Fermi level and mass by at most 1%. For Al in 54 atoms of Si, a finer k-mesh moved HSE06's by 3%, 1% and under 1%. The array's shape matters. For 147 dopants in two shapes of cell, scaled to one concentration, r²SCAN's change of gap differed by a median of 0.012 eV (28% of it), and for one in ten by over 0.04 eV, or more than its own size. Between two shapes of cell, for 120 donors and acceptors in r²SCAN, the dopant's effect on the Fermi level differed by a median of 0.006 eV (2% of its depth), and for one in ten by over 0.04 eV (9%). Its effect on the mass differed by under 4% of the mass for nine in ten. ", "HSE06, a screened hybrid": {"k_mesh": "2×2×2, shifted off Γ", "spin": "It was run without spin.", "outcome": "Each dopant gives 1 free electron to the host's conduction band, or 1.4×10²¹ cm⁻³.", "undoped_gap_eV": 1.3, "gap_change_eV": -0.237, "conduction_edge": {"shift_eV": -0.295, "weight_kept_percent": 85, "on_the_dopant_percent": 9.5, "split_between": [{"shift_eV": -0.295, "weight_percent": 85}, {"shift_eV": 0.598, "weight_percent": 13}]}, "valence_edge": {"shift_eV": -0.058, "weight_kept_percent": 99, "on_the_dopant_percent": 1.2}, "next_valleys": [{"band": "conduction", "at": "L", "from_the_edge_when_undoped_eV": 0.414, "change_eV": 0.113}], "free_electrons": {"undoped_in_a_uniform_background": {"gap_change_eV": -0.014, "fermi_level_above_the_conduction_edge_eV": 0.833, "absorption_edge's_rise_eV": 0.866, "optical_mass_in_electron_masses": 0.232, "unscreened_plasma_energy_eV": 2.86}, "undoped_with_rigid_bands": {"fermi_level_above_the_conduction_edge_eV": 0.851, "absorption_edge's_rise_eV": 0.899, "optical_mass_in_electron_masses": 0.234, "unscreened_plasma_energy_eV": 2.85, "states_at_the_fermi_level_per_eV_cm3": 7.5e+21}}, "scattering_potential_for_electrons_eV_ang3": 100.0, "notes": ["We couldn't follow the unfolded band at the sampled k-points, where the dopant mixes strongly with it or another band crosses it, so it's given no Fermi level or mass."]}, "r²SCAN, a meta-GGA": {"k_mesh": "6×6×6, shifted off Γ", "spin": "It was started with a moment, and lost it.", "outcome": "Each dopant gives 1 free electron to the host's conduction band, or 1.4×10²¹ cm⁻³.", "gap_change_eV": -0.186, "conduction_edge": {"shift_eV": -0.254, "weight_kept_percent": 88, "on_the_dopant_percent": 8.2, "split_between": [{"shift_eV": -0.254, "weight_percent": 88}, {"shift_eV": 0.621, "weight_percent": 10}]}, "valence_edge": {"shift_eV": -0.068, "weight_kept_percent": 99, "on_the_dopant_percent": 1.1}, "next_valleys": [{"band": "conduction", "at": "L", "from_the_edge_when_undoped_eV": 0.411, "change_eV": 0.083}], "free_electrons": {"with_the_dopant": {"fermi_level_above_the_conduction_edge_eV": 0.775, "fermi_level_above_the_valence_edge_eV": 1.514, "absorption_edge's_rise_eV": 0.638, "optical_mass_in_electron_masses": 0.239, "unscreened_plasma_energy_eV": 2.81}, "undoped_in_a_uniform_background": {"gap_change_eV": -0.008, "fermi_level_above_the_conduction_edge_eV": 0.868, "absorption_edge's_rise_eV": 0.909, "optical_mass_in_electron_masses": 0.232, "unscreened_plasma_energy_eV": 2.86}, "undoped_with_rigid_bands": {"fermi_level_above_the_conduction_edge_eV": 0.879, "absorption_edge's_rise_eV": 0.928, "optical_mass_in_electron_masses": 0.233, "unscreened_plasma_energy_eV": 2.85, "states_at_the_fermi_level_per_eV_cm3": 7.6e+21}, "rigid_bands'_change_with_spin_orbit_coupling": {"fermi_level's_depth_eV": -0.001, "optical_mass_percent": 0}}, "band_at_the_fermi_surface": {"slope_over_the_undoped_band's": 0.97, "at_each_pair_of_k_points": [0.97, 0.97, 0.97], "with_only_the_seven_nearest_put_down_to_the_array": 0.86, "with_the_array's_own_slowing": 0.64, "weight_kept_percent": 53, "on_the_dopant_percent": 18.0, "mostly_in_its_shell": "s", "on_the_replaced_atom_when_undoped_percent": 3.7}, "scattering_potential_for_electrons_eV_ang3": 89.0, "notes": ["At some of the sampled k-points the unfolded band isn't well defined, and the values rest on the others.", "The mass with the dopant is rough, and may change much with the cell, since the band keeps only 53% of its weight at the sampled k-points."]}, "TASK, a meta-GGA made for band gaps": {"k_mesh": "6×6×6, shifted off Γ", "spin": "It was started with a moment, and lost it.", "outcome": "Each dopant gives 1 free electron to the host's conduction band, or 1.4×10²¹ cm⁻³.", "gap_change_eV": -0.27, "conduction_edge": {"shift_eV": -0.326, "weight_kept_percent": 80, "on_the_dopant_percent": 11.0, "split_between": [{"shift_eV": -0.328, "weight_percent": 80}, {"shift_eV": 0.514, "weight_percent": 18}]}, "valence_edge": {"shift_eV": -0.056, "weight_kept_percent": 100, "on_the_dopant_percent": 1.1}, "next_valleys": [{"band": "conduction", "at": "L", "from_the_edge_when_undoped_eV": 0.34, "change_eV": null}], "free_electrons": {"undoped_in_a_uniform_background": {"gap_change_eV": -0.02, "fermi_level_above_the_conduction_edge_eV": 0.802, "absorption_edge's_rise_eV": 0.843, "optical_mass_in_electron_masses": 0.236, "unscreened_plasma_energy_eV": 2.84}, "undoped_with_rigid_bands": {"fermi_level_above_the_conduction_edge_eV": 0.816, "absorption_edge's_rise_eV": 0.877, "optical_mass_in_electron_masses": 0.237, "unscreened_plasma_energy_eV": 2.82, "states_at_the_fermi_level_per_eV_cm3": 6.2e+21}}, "scattering_potential_for_electrons_eV_ang3": 110.0, "notes": ["We couldn't follow the unfolded band at the sampled k-points, where the dopant mixes strongly with it or another band crosses it, so it's given no Fermi level or mass."]}, "LAK, a meta-GGA made for gaps and bonding": {"k_mesh": "6×6×6, shifted off Γ", "spin": "It was started with a moment, and lost it.", "outcome": "Each dopant gives 1 free electron to the host's conduction band, or 1.4×10²¹ cm⁻³.", "gap_change_eV": -0.235, "conduction_edge": {"shift_eV": -0.299, "weight_kept_percent": 82, "on_the_dopant_percent": 10.0, "split_between": [{"shift_eV": -0.3, "weight_percent": 82}, {"shift_eV": 0.451, "weight_percent": 16}]}, "valence_edge": {"shift_eV": -0.064, "weight_kept_percent": 99, "on_the_dopant_percent": 1.2}, "next_valleys": [{"band": "conduction", "at": "L", "from_the_edge_when_undoped_eV": 0.276, "change_eV": 0.124}], "free_electrons": {"undoped_in_a_uniform_background": {"gap_change_eV": -0.011, "fermi_level_above_the_conduction_edge_eV": 0.697, "absorption_edge's_rise_eV": 0.729, "optical_mass_in_electron_masses": 0.247, "unscreened_plasma_energy_eV": 2.77}, "undoped_with_rigid_bands": {"fermi_level_above_the_conduction_edge_eV": 0.701, "absorption_edge's_rise_eV": 0.744, "optical_mass_in_electron_masses": 0.247, "unscreened_plasma_energy_eV": 2.77, "states_at_the_fermi_level_per_eV_cm3": 8.1e+21}}, "scattering_potential_for_electrons_eV_ang3": 91.0, "notes": ["We couldn't follow the unfolded band at the sampled k-points, where the dopant mixes strongly with it or another band crosses it, so it's given no Fermi level or mass."]}, "agreement": "The methods agree on the number of free carriers. At the undoped lattice the gap narrows in HSE06, r²SCAN, TASK and LAK."}, "run_times": ["PBEsol relaxation of a doped cell in VASP, 6 runs (64 atoms): 220 to 444 s each on 8 vCPUs (AMD EPYC, Intel Xeon).", "r²SCAN relaxation of a doped cell in VASP, 3 runs (64 atoms): 1,312 to 4,707 s each on 32 vCPUs (AMD EPYC).", "r²SCAN relaxation of a doped cell in VASP (32 atoms): 381 s on 8 vCPUs (Intel Xeon).", "r²SCAN bands of the doped cell in VASP (32 atoms): 608 s on 16 vCPUs (AMD EPYC).", "r²SCAN relaxation of a doped cell in VASP (32 atoms): 753 s on 16 vCPUs (AMD EPYC).", "r²SCAN stress of the doped cell in VASP (32 atoms): 1,060 s on 16 vCPUs (AMD EPYC).", "r²SCAN stress of the undoped cell in VASP (32 atoms): 564 s on 16 vCPUs (Intel Xeon).", "r²SCAN bands of the doped cell in VASP (32 atoms): 539 s on 32 vCPUs (Intel Xeon).", "r²SCAN bands of the undoped cell in VASP (32 atoms): 612 s on 16 vCPUs (AMD EPYC).", "r²SCAN bands of the undoped cell with carriers in a uniform background in VASP (32 atoms): 611 s on 16 vCPUs (AMD EPYC).", "TASK bands of the doped cell in VASP (32 atoms): 831 s on 32 vCPUs (AMD EPYC).", "TASK bands of the undoped cell in VASP (32 atoms): 593 s on 16 vCPUs (AMD EPYC).", "TASK bands of the undoped cell with carriers in a uniform background in VASP (32 atoms): 510 s on 16 vCPUs (AMD EPYC).", "LAK bands of the doped cell in VASP (32 atoms): 614 s on 32 vCPUs (Intel Xeon).", "LAK bands of the undoped cell in VASP (32 atoms): 510 s on 16 vCPUs (Intel Xeon).", "LAK bands of the undoped cell with carriers in a uniform background in VASP (32 atoms): 699 s on 16 vCPUs (AMD EPYC).", "HSE06 bands of the doped cell in VASP (32 atoms): 1,552 s on 32 vCPUs (AMD EPYC).", "HSE06 bands of the undoped cell in VASP (32 atoms): 886 s on 32 vCPUs (AMD EPYC).", "HSE06 bands of the undoped cell with carriers in a uniform background in VASP (32 atoms): 1,228 s on 32 vCPUs (AMD EPYC)."]}